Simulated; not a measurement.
{"formula": "Sr3CuAg", "space_group": "C2/m", "property": "Bader charges", "method": {"name": "r²SCAN, with Bader's analysis of the density", "program": "our DFT code", "known_error": "In our tests on over 100 crystals, our DFT code's and VASP's mean charges of an element differed by 0.01 e in the median, and by about 0.3 e at most, in perchlorates, where our DFT code's match a calculation with all the electrons."}, "notes": ["Sites are numbered by element in the order of the structure's list, and are given only where an element's atoms differ by 0.05 e or more.", "A Bader charge is not an oxidation state: in a salt it's usually smaller, and in an alloy it also counts how the atoms share the space.", "Our own script averages the atoms' charges, and gives any maximum of the density on a bond between two like atoms of a non-metal or metalloid to those atoms.", "Electrons between the atoms, as in an electride, count as an atom's unless the density has a maximum there."], "structure": {"cell": {"a": 18.156, "b": 4.295, "c": 9.411, "beta": 99.13}, "sites": [["Sr", "4i", 0.0594, 0, 0.3311], ["Sr", "4i", 0.2226, 0, 0.6983], ["Sr", "4i", 0.3951, 0, 0.0445], ["Cu", "4i", 0.2293, 0, 0.0409], ["Ag", "4i", 0.4275, 0, 0.4027]], "relaxed_in": "r²SCAN", "starting_structure": "a calculated one from the Alexandria database"}, "values": {"mean_charges_e": {"Sr": 0.99, "Cu": -1.29, "Ag": -1.7}, "charges_of_unlike_sites_e": {"Sr1": 1.06, "Sr2": 1.14, "Sr3": 0.77}, "mean_basin_volumes_Å3": {"Sr": 31.8, "Cu": 35.2, "Ag": 50.6}}, "ground_state": {"method": "r²SCAN", "program": "our DFT code", "energy_above_hull_meV_per_atom": 40, "magnetic_order": "none"}, "run_times": {"this_property": ["Our DFT code, r²SCAN single point with Bader charges (10 atoms, 270 k-points): 19 s on 16 vCPUs (AMD EPYC)."]}}